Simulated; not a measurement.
{"formula": "LuOBr", "space_group": "P4/nmm", "property": "lattice thermal conductivity", "of": {"temperature_K": 600}, "method": {"name": "the phonons' Boltzmann equation with three-phonon, four-phonon and isotope scattering, and wave-like tunnelling between branches, on forces from r²SCAN+rVV10", "program": "The DFT code, phono3py 4.13 and FourPhonon 1.3, with our own scripts for the force constants", "known_error": "In our test of r²SCAN+rVV10 near 300 K on 14 crystals of layers or chains, and none of molecules, it was typically a factor of 1.4 from the measured value, and mostly too high."}, "notes": ["The conductivity is a mean over directions, for the perfect lattice as it is at 0 K, whether or not that survives to this temperature.", "The force constants were fitted to the forces in 108 randomly displaced supercells, with Born charges found by perturbation theory with r²SCAN.", "The strongest bonds set the cubic forces' share, which says little of a loosely held atom.", "The carriers' medians are weighted by the heat that each mode carries, and that of the free path needn't be the product of the other two. These medians follow whichever modes still carry the heat, so more scattering can raise them.", "Branches are counted from the lowest at each wavevector.", "The phonons' mesh has 2,023 wavevectors, and a listed mode's share of the heat is that of all its equivalent wavevectors together. The modes nearest Γ also stand for the longer waves that the mesh misses, so their shares, and those of the lowest frequencies, depend on the mesh. The four-phonon rates are sampled at random, so the lifetime and share of a mode that is scattered mostly that way can be far off.", "Tunnelling between branches is in the conductivity, and is left out of the shares of the heat and of the medians.", "Wavevectors q are in the reciprocal axes of the conventional cell.", "The remaining notes are on the crystal's structure and ground state.", "A real form can lie above another if it is made at high pressure or temperature. DFT can also misrank two forms, as r²SCAN puts rutile above anatase, and hcp Co above bcc.", "The gap in r²SCAN+rVV10 is typically 20 to 30% too narrow, by our tests."], "caution": "Some of these results are doubtful; see the notes after them.", "values": {"conductivity_W_per_m_K": 2.7, "conductivity_by_axis_W_per_m_K": {"a": 3.8, "b": 3.8, "c": null}, "isotopically_pure_conductivity_W_per_m_K": 2.7, "conductivity_in_100_nm_grains_W_per_m_K": 2.4, "frequency_below_which_heat_is_carried_in_100_nm_grains_cm-1": {"50%": 94, "90%": 495}, "percent_of_heat_by_the_lowest_three_branches_in_100_nm_grains": 43, "lattice_thermal_diffusivity_mm2_per_s": 1.3, "isochoric_heat_capacity_MJ_per_m3_K": 2.05, "heat_carriers": {"median_free_path_nm": 2.9, "median_speed_km_per_s": 2.3, "median_lifetime_ps": 1.8, "percent_of_heat_capacity_that_carries_half_the_heat": 10}, "frequency_below_which_heat_is_carried_cm-1": {"50%": 86, "90%": 488}, "percent_of_heat_by_frequency_cm-1": {"0 to 100": 57, "100 to 200": 11, "200 to 300": 0, "300 to 400": 3, "400 to 500": 20, "500 to 600": 6, "over 600": 3}, "percent_of_heat_by_branch": {"1": 12, "2": 16, "3": 20, "4": 5, "5": 4, "6": 2, "7 to 18": 40}, "modes_that_carry_the_most_heat": [{"branch": 3, "at": "q = (1/17, 0, 0)", "equivalent_wavevectors": 4, "frequency_cm-1": 24, "speed_km_per_s": 4.5, "lifetime_ps": 22, "percent_of_heat": 2.1}, {"branch": 3, "at": "q = (1/17, 0, 1/7)", "equivalent_wavevectors": 8, "frequency_cm-1": 26, "speed_km_per_s": 4.1, "lifetime_ps": 13, "percent_of_heat": 2.0}, {"branch": 2, "at": "q = (1/17, 0, 0)", "equivalent_wavevectors": 4, "frequency_cm-1": 14, "speed_km_per_s": 2.6, "lifetime_ps": 37, "percent_of_heat": 1.2}, {"branch": 2, "at": "q = (1/17, 0, 1/7)", "equivalent_wavevectors": 8, "frequency_cm-1": 16, "speed_km_per_s": 2.4, "lifetime_ps": 24, "percent_of_heat": 1.2}, {"branch": 3, "at": "q = (1/17, 1/17, 1/7)", "equivalent_wavevectors": 8, "frequency_cm-1": 34, "speed_km_per_s": 3.9, "lifetime_ps": 9.1, "percent_of_heat": 1.1}, {"branch": 2, "at": "q = (1/17, 1/17, 1/7)", "equivalent_wavevectors": 8, "frequency_cm-1": 22, "speed_km_per_s": 2.6, "lifetime_ps": 18, "percent_of_heat": 0.9}, {"branch": 2, "at": "q = (2/17, 1/17, 1/7)", "equivalent_wavevectors": 16, "frequency_cm-1": 32, "speed_km_per_s": 2.5, "lifetime_ps": 10, "percent_of_heat": 0.9}, {"branch": 3, "at": "q = (1/17, 1/17, 0)", "equivalent_wavevectors": 4, "frequency_cm-1": 32, "speed_km_per_s": 4.0, "lifetime_ps": 12, "percent_of_heat": 0.8}], "heat_capacity_weighted_anharmonic_linewidth_percent_of_frequency": 4.2, "cubic_forces_at_classical_thermal_displacements_percent_of_harmonic": 20, "four_phonon_percent_of_heat_carrying_phonons_scattering": 20, "tunnelling_percent_of_conductivity": 6}, "structure": {"origin_choice": 2, "cell": {"a": 3.743, "c": 8.298}, "sites": [["Lu", "2c", 0.25, 0.25, 0.1334], ["O", "2a", 0.75, 0.25, 0], ["Br", "2c", 0.25, 0.25, 0.67]], "relaxed_in": "r²SCAN+rVV10", "starting_structure": "a measured one from the Crystallography Open Database"}, "ground_state": {"method": "r²SCAN+rVV10", "program": "dft", "energy_above_hull_meV_per_atom": 13, "magnetic_order": "none"}, "notes_on_the_results": {"notes": ["The lowest value by direction isn't settled, since much of it is tunnelling between modes, which this method overestimates across weakly bound layers or chains. So only the highest counts as a value.", "The conductivity would be 35% higher without four-phonon scattering, and 6% lower in the relaxation-time approximation.", "Our own correction for the longest sound waves, which phono3py's mesh samples poorly, gives 5% of the conductivity.", "The grains' walls are taken to scatter every phonon. The conductivity in grains includes 0.17 W/(m K) of tunnelling, which was calculated again with the walls' scattering added to the modes' widths.", "Tunnelling isn't calculated again for the mean values without four-phonon scattering and with one isotope of each element, but is held at 0.17 W/(m K).", "By the fitted force constants, the lowest optical mode at Γ is 65 cm⁻¹, moving the atoms mostly perpendicular to c, with 70% of its kinetic energy on Br and 28% on Lu; and the lowest mode of the waves that double the cell, at Z, is 20 cm⁻¹, moving the atoms mostly perpendicular to c, with 77% of its kinetic energy on Lu and 16% on Br. Under 40 cm⁻¹ the fit can be off by tens of cm⁻¹, and can hide a weak instability. A mode can be low because its atoms are heavy, so these shares needn't show which atom is held most loosely.", "At 600 K its phonons are strongly damped. Heat then also shifts their frequencies, which is left out, and can change the value by a third or more.", "A separate calculation of its harmonic spectrum, by frozen waves, found no imaginary mode at its own wavevectors.", "The remaining notes are on the crystal's structure and ground state.", "The crystal lies 13 meV per atom above another structure of this formula, one from Alexandria in space group R-3m."]}, "run_times": {"this_property": ["Drawing of randomly displaced supercells: 1 s on 4 vCPUs (AMD EPYC).", "r²SCAN+rVV10 single point, 112 runs: from 13 s (18 atoms, 12 k-points) to 27 s (30 atoms, 2×2×2 k-mesh) on 4 vCPUs (AMD EPYC), summing to 35 min.", "r²SCAN DFPT permittivity and Born charges with their ground state (6 atoms, 72 k-points, further k-points of its own for the field's response): 22 s on 4 vCPUs (AMD EPYC).", "phono3py and FourPhonon, phonon Boltzmann transport with three-phonon scattering and randomly sampled four-phonon processes, after a fit of force constants to given forces (6 atoms, 2,023 three-phonon q-points): 3.9 min on 16 vCPUs (AMD EPYC).", "Together these used 3.4 vCPU-hours."]}}